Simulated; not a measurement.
{"step": "IrCl3* → IrCl2* + Cl*", "covered_by": "O*, 10 in the cell, or 9.7 a nm²", "face": "Ir(111)", "about": "Part of a network of reactions for the thermal atomic layer deposition of Ir on itself. The slab was cut from the crystal at rev-vdW-DF2's lattice (a = 3.859 Å), and is 11.1 Å thick, with its lowest 67% of atoms held. In rev-vdW-DF2's tests of this slab with Cl, CO and an adatom, a finer k-mesh than the energies' moved an energy of adsorption by up to 0.02 eV (1.0%), a wider cell (where the site was the same) by 0.05 eV (2.3%), and more held layers by 0.06 eV (2.9%), where the percentages are of those energies' mean size.", "method": "Plane-wave PAW DFT in our DFT code. rev-vdW-DF2 made the structures and vibrations, from starts that learned potentials proposed, and r²SCAN+rVV10, optB88-vdW and RPBE are single points on those structures. optB88-vdW is close kin to rev-vdW-DF2, so their agreement shows little. RPBE has no dispersion, so it binds large fragments too weakly, to the slab and to each other. A star marks what is adsorbed. Energies are electronic, with no zero-point energy unless they say so. PET-MAD ran with D3 dispersion. The slab is Ir96, with its lowest 64 atoms held, in a cell of 1.03 nm² by 30 Å, with a dipole correction. Its k-mesh is 2×2 shifted for structures and 3×3 shifted for energies, which are extrapolated from a Gaussian smearing of 0.2 eV. Each energy had a search for lower electronic states. rev-vdW-DF2's also tested for a magnet, and the other methods have spin only where it found one. In a bond or a structure the slab's atoms are marked (s) and the layer's (l), and z is from the slab's highest atom under the layer alone. Atoms count as bonded within 1.22 times the sum of their covalent radii plus 0.1 Å, and hollows of different stacking aren't told apart. Wavenumbers are with the slab held still, so by the reduced mass the stretch of a bond to one of its atoms is too low, by up to about half where that atom is much the lighter. The layer is held still too, so the stretch of a heavy atom's bond to one of its light atoms can be several times too low. The layer's copies are spectators, and whatever the equation names is added to them. Every structure has that same count, which stay whole on the slab but are arranged anew, and its energy is taken against the layer alone, as its own search arranged it, which needn't be the lowest way. What is added can squeeze the spectators into the rest of a small cell, which can cost more than on a wide face at this coverage. Only a metal atom that is added, bare or in a complex, may bond to spectators, and not if one of its ligands is their like. Any other bond to one counts as another species, and so as another step. Whether such a layer would form, or last at a process's temperature, isn't tested here. Each reactant and product is at its lowest found, in a cell of its own with the whole layer. But IrCl3* was sought by landing the free molecule, so a lower form may lie behind a barrier. A path may pass through such a form, and the values still count from the given one.", "the_layer_alone_in_rev-vdW-DF2": {"copies_by_their_bonds": {"O to 3 Ir": 10}}, "search": "The learned potential PET-MAD began 18 scans and 40 guesses with the bonds half made, tried tops in 64 further arrangements of the spectators, and refined the lowest. DFT tried 2 of its lowest paths, and a lower one may exist. Moves between sites, of the spectators too, are taken to be faster than the step.", "known_errors": ["Against 15 barriers of small molecules on Ru, Rh, Ir and NiAl, derived from measurements (three are those of functionals that match molecular beams, one of them RPBE), the mean absolute error was 0.41 eV (46% of the mean size) in rev-vdW-DF2, 0.50 (55%) in r²SCAN+rVV10, 0.35 (39%) in optB88-vdW and 0.16 (18%) in RPBE. On average rev-vdW-DF2 put the 7 from the gas 0.56 eV (77%) too low, the 5 splittings on the surface 0.29 eV (31%) too low and the 3 recombinations 0.28 eV (22%) too high. In rev-vdW-DF2, 29 differences between them of over 0.2 eV (0.87 on average) were 58% off, and 86% had the right sign. So rev-vdW-DF2 missed our pass mark (0.2 eV and 25%, with differences under 50% off and 85% right in sign). RPBE met it. Trends between faces are barely tested. No measured case had a halogen, a precursor or a large ligand, or was on Mo or a silicide.", "In all 26 whole reactions that were checked against tabulated enthalpies (of metal halides, carbonyls and RuO₄), all four methods put the way from the gaseous precursor to the film too far uphill, by a mean 1.6 to 1.9 eV a molecule (47% to 57% of the mean size). Their spread doesn't show this error, and how it's shared among the steps is unknown.", "That check is of clean faces. Among spectators only two values were checked, water's binding among O on Ru and CO's barrier to burning among O on Rh (with 0.44 of a layer, against the measured 0.5), and the mean absolute error was 0.18 eV (20% of the mean size) in rev-vdW-DF2, 0.33 (37%) in r²SCAN+rVV10, 0.18 (21%) in optB88-vdW and 0.27 (30%) in RPBE. These are too few for a pass.", "A lower arrangement may exist. A fragment that is no step's reactant has seldom had such a start.", "Of 161 random states and tops on covered faces, a search twice as long from another seed found one lower by over 0.1 eV for 29 (18%), by 1.12 eV at most, and only a higher one for 25. It found one for 1 of the 2 that had none.", "In 14 random cases with no spin in the narrower cells, VASP's r²SCAN+rVV10 gave the saddles' heights over their two ends within 0.008 eV of this program's on average (1.0% of their mean size), and 0.04 eV at worst."], "outcome": "The top is a saddle that was converged on DFT's forces, with a negative curvature along its mode. DFT relaxations from its two sides gave the structures before and after it. Those could stop at 0.05 eV/Å, so either may be a shelf and no true minimum.", "top_above_the_reactants_eV": {"covered": {"rev-vdW-DF2": 0.55, "r²SCAN+rVV10": 0.53, "optB88-vdW": 0.49, "RPBE": 0.51, "range": "0.06 eV, 12% of their mean size (0.06 eV without RPBE)"}, "clean": {"rev-vdW-DF2": 0.32, "r²SCAN+rVV10": 0.34, "optB88-vdW": 0.36, "RPBE": 0.43}}, "top_above_the_free_molecule_eV": {"covered": {"rev-vdW-DF2": -2.2, "r²SCAN+rVV10": -2.57, "optB88-vdW": -2.15, "RPBE": -0.34, "range": "2.23 eV, 123% of their mean size (0.42 eV without RPBE)", "signs": "agree"}, "clean": {"rev-vdW-DF2": -4.34, "r²SCAN+rVV10": -4.66, "optB88-vdW": -4.21, "RPBE": -2.62}}, "rise_of_the_top_from_the_clean_face_eV": {"rev-vdW-DF2": 2.13, "r²SCAN+rVV10": 2.08, "optB88-vdW": 2.06, "RPBE": 2.28, "range": "0.22 eV, 10% of their mean size (0.07 eV without RPBE)", "signs": "agree"}, "entrance": "PET-MAD pressed the molecule through the layer onto the slab and lifted it off in several ways, and DFT relaxed only the highest point of the lowest one or two, with the height of its centre held and springs that keep its bonds from stretching far, which can raise it. A point whose layer then moved by over 0.8 Å is passed over, so the easiest way in may be lower. It lay 2.5 Å from the slab, and at -0.37 eV against the free molecule in rev-vdW-DF2. So no clear barrier over the gas was seen, but the potential may hide one further in.", "rates": {"about": "By transition-state theory, at kT/h over the highest in free energy of the top and the two sides, with no tunnelling, diffusion or count of equivalent paths. Where two fragments meet, a constant is per site, and is to be multiplied by both coverages. The adsorbate's atoms vibrate harmonically on a rigid slab, with imaginary modes and those under 50 cm⁻¹ raised to that, which understates the entropy of what is loosely bound. They leave out the layer's own vibrations and the entropy of its arrangements. The products apart have no energy here, so no rise to them is counted.", "°C": [200, 300, 400], "forward": {"rev-vdW-DF2_zero_point_change_to_the_top_eV": -0.03, "rev-vdW-DF2_prefactor_over_the_top_at_300_°C_per_s": "2.7e+13", "log10_rate_constant_per_s": {"rev-vdW-DF2": [7.9, 8.9, 9.6], "r²SCAN+rVV10": [8.1, 9.0, 9.7], "optB88-vdW": [8.5, 9.4, 10.0], "RPBE": [8.3, 9.2, 9.9], "range": [0.6, 0.5, 0.4], "range_without_RPBE": [0.6, 0.5, 0.4]}}, "from_the_gas": {"about": "Of an ideal gas that is trapped at every collision, and then either leaves or takes this step, on 15 sites a nm². It assumes a free way to where the path begins, which may be a ready hole in the layer, so the real chance may be orders of magnitude lower.", "collisions_per_site_and_s_at_10_Pa": [4700.0, 4200.0, 3900.0], "log10_chance_per_collision_if_the_way_in_is_free": {"rev-vdW-DF2": [0.0, 0.0, 0.0], "r²SCAN+rVV10": [0.0, 0.0, 0.0], "optB88-vdW": [0.0, 0.0, 0.0], "RPBE": [-2.4, -2.8, -3.1], "range": [2.4, 2.8, 3.1], "range_without_RPBE": [0.0, 0.0, 0.0]}}}, "in_rev-vdW-DF2": {"apart": {"IrCl3*": "Ir to 2 Ir; Cl to 1 Ir (×2)", "Cl*": "Cl to 1 Ir"}, "along_the_path": {"before": {"eV_against_the_top_on_the_structures_mesh": -0.08, "parting_Ir1–Cl4_Å": 2.38, "bonded": "Ir to 3 Ir; Cl to 1 Ir"}, "top": {"eV_against_the_top_on_the_structures_mesh": 0.0, "parting_Ir1–Cl4_Å": 2.74, "bonded": "Ir to 3 Ir; Cl to 1 Ir"}, "after": {"eV_against_the_top_on_the_structures_mesh": -0.05, "parting_Ir1–Cl4_Å": 3.31, "bonded": "Ir to 3 Ir; Cl to 1 Ir"}}, "at_the_top": {"bonds_to_the_slab_Å": {"Ir1–Ir(s)": [2.59, 2.6, 2.61], "Cl4–Ir(s)": [2.37]}, "own_bonds_Å": {"Ir1–Cl2": 2.24, "Ir1–Cl3": 2.25, "Ir1–Cl4": 2.74}, "bader_charge_e": -0.21, "bader_charges_e": {"Ir1": 0.64, "Cl2": -0.27, "Cl3": -0.28, "Cl4": -0.3}, "work_function_eV": {"the_layer_alone": 6.36, "with_it": 6.52}, "moment_of_the_cell_μB": 1.11, "wavenumbers_cm-1": "71i 45 62 63 73 80 111 124 136 252 340 355", "to_the_nearest_spectators_Å": ["Ir1–O(l) 3.15", "Ir1–O(l) 3.17", "Cl3–O(l) 3.23"], "structure_Å": "Ir1 0.00 0.00 2.06; Cl2 -1.10 1.34 3.48; Cl3 0.32 -1.96 3.12; Cl4 2.37 1.36 2.29; Ir(s) -0.05 1.47 -0.08; Ir(s) 1.25 -0.81 -0.08; Ir(s) -1.34 -0.77 -0.01; Ir(s) 2.65 1.53 -0.06; O(l) 2.60 -1.56 1.22; O(l) -0.01 3.05 1.19; O(l) -1.35 -3.97 1.22"}}, "doubts": ["Some of these results are doubtful; see the notes after them."], "notes_on_the_results": {"doubts": ["On PET-MAD 82 of 112 starts of IrCl3* on the clean face broke up, so it may split as it lands. Its state is only the lowest that stayed whole."]}, "run_times": ["a search for a fragment's layers with the learned potential PET-MAD (114 atoms): 1,346 s on 16 vCPUs (AMD EPYC).", "anneals by molecular dynamics, and relaxations with a learned potential, and not DFT (106 atoms): 139 s on one shared H100.", "relaxations with a learned potential, and not DFT (106 atoms): 1 s on one shared H100.", "rev-vdW-DF2 relaxation of a slab in our DFT code, 5 runs (106 atoms): 68 to 123 s each on 16 vCPUs (AMD EPYC, Intel Xeon).", "rev-vdW-DF2 single point on a slab in our DFT code, with a search for lower electronic states, 4 runs (106 to 110 atoms): 38 to 2,878 s each on 16 vCPUs (AMD EPYC, Intel Xeon).", "a search for a fragment's poses with the learned potential PET-MAD (100 atoms): 907 s on 16 vCPUs (AMD EPYC).", "a search for a step's saddles with the learned potential PET-MAD, 2 runs (100 to 110 atoms): 814 to 2,591 s each on 16 vCPUs (AMD EPYC).", "a search for a fragment's poses among spectators with the learned potential PET-MAD (110 atoms): 1,133 s on 16 vCPUs (Intel Xeon).", "rev-vdW-DF2 search for a saddle and its ends in our DFT code, with the learned potential PET-MAD choosing the steps (110 atoms): 2,340 s on 16 vCPUs (AMD EPYC).", "r²SCAN+rVV10 single point on a slab in our DFT code, with a search for lower electronic states (106 atoms): 569 s on 16 vCPUs (Intel Xeon).", "optB88-vdW single point on a slab in our DFT code, with a search for lower electronic states (106 atoms): 203 s on 16 vCPUs (Intel Xeon).", "RPBE single point on a slab in our DFT code, with a search for lower electronic states (106 atoms): 174 s on 16 vCPUs (Intel Xeon).", "r²SCAN+rVV10 single point on a slab in our DFT code, with a search for lower electronic states (110 atoms): 677 s on 32 vCPUs (Intel Xeon).", "optB88-vdW single point on a slab in our DFT code, with a search for lower electronic states (110 atoms): 372 s on 32 vCPUs (Intel Xeon).", "RPBE single point on a slab in our DFT code, with a search for lower electronic states (110 atoms): 230 s on 32 vCPUs (AMD EPYC).", "rev-vdW-DF2 force constants of an adsorbate by finite differences in our DFT code (110 atoms): 1,001 s on 16 vCPUs (AMD EPYC)."]}